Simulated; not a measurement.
{"film": "amorphous In–Ga–Zn oxide (In:Ga:Zn = 1:2:1)", "defect": "one added O", "series": "Added O atoms in amorphous In–Ga–Zn oxide (In:Ga:Zn = 1:2:1), from site to site", "method": "Plane-wave PAW DFT in our DFT code, at the one k-point (¼, ¼, ¼) and at the film's own fixed lattice. r²SCAN found the structures, with the middle of a smooth cutoff at 330 eV in the searches and then at 540 eV. HSE06, DD-PBE0 and HISS are single points at those structures, at 510 eV. DD-PBE0 has 1/ε∞ = 0.287 of exact exchange, by the film's calculated ε∞, and HISS is a double range-separated hybrid. An even number of electrons was relaxed without spin, and then tested for a lower magnetic state in r²SCAN, but in the hybrids only at a peroxide's saddles with a narrow gap. \"HSE06, relaxed\" is no single point, but has each structure converged again in HSE06. At each charge DFT relaxed starting structures about the site. Where a first round of those gave a form of the wanted sort, with an even number of electrons, a learned potential proposed more. The lowest form of that sort was taken, which needn't be the lowest in the cell. Where hops were searched, it then settled, step by step, into any lower minimum that it reaches with its charge kept, either over less than 0.2 eV or, if that minimum is no hop away, by a way no higher than its lowest hop. The film wasn't annealed about it. At −2 the added O is an oxide ion like the rest, and is taken to be the one that is left over when all O are matched to the perfect film's sites by the least movement. At 0 two O are bonded, as a peroxide. The first starts lay within about 3.5 Å of the chosen O, and were followed wherever they relaxed to. The charge −1, which has one hole within 4.2 Å of the added O, was searched from their forms. A single hole counts as trapped if two atoms have at least 0.45 of its spin in r²SCAN, by Hirshfeld's moments. r²SCAN tends to spread a hole, and to distort the film too little about it. It may find none where a hybrid would, and the hybrids' single points may bind one too weakly. That, or a missed form, would make the correlation energy U too low. So a hole was also relaxed in HSE06 directly, with the metals pushed back from one O near the defect, and the spin set there. It began from r²SCAN's lowest minimum, or from the form with no hole, and r²SCAN's starts may include its result. In \"HSE06, relaxed\", levels and comparisons between sites take the lower of the two forms, unless that hole went over 4.2 Å away. Where it's over 0.1 eV the lower, those comparisons leave out the other methods' values that involve this charge, as a film's means always do. They leave out those values in every method where HSE06's hole didn't stay at the defect, and r²SCAN's lies over 0.2 eV above one that spread or went elsewhere. A formation energy has the Fermi level at the same method's conduction edge, counts O from ½O₂ at rest, and has Kumagai and Oba's correction for a charge's images. A level (q/q′) is the Fermi level at which those charges' lowest forms tie. Unless they say otherwise, levels are counted from the same method's conduction edge in the perfect cell, with its atoms at rest, so a positive one is in the band. The valence edge is that cell's highest filled level, and a level under it means that the holes would rather be in the band. Two charges' forms may lie at different places, and what is calculated from both then includes the energy of that move. The edges are from a 2×2×2 mesh through Γ. Electrons that spread over more than a quarter of the atoms are the band's, and give no value. Atoms' charges and spins, lengths and harmonic wavenumbers are r²SCAN's, the last with all but the defect's own atoms held. A free energy adds the ideal gases, those atoms' modes and an O₂'s spin states, less the chosen O's three modes for each O of the film that those atoms include or replace, and no other change in the film's vibrations or edges. To see whether the glass itself had relaxed, each of r²SCAN's forms was undone and relaxed, which can miss a gain. A form one hop away wasn't, and may include one. It's the end of a hop that was recorded, and others may end lower. In, Ga and Zn count as bonded to O, F or N within 2.65, 2.35 and 2.5 Å, and to Cl within 0.35 more. Two anions are bonded within 2.1 Å, or 2.3 with Cl. A metal's count of O leaves out an added O₂. Its bond to O is broken or made if it passes that length by 0.15 Å on both sides. Coordinates are in Å from the middle of the defect's anions, or from the O that has most of a lone hole, as are a form's distances to the chosen site and to other forms. The film's change leaves out any atom that is added or taken out, with its bonds.", "film's_making": "The film is modelled by 8 cubic, periodic and stoichiometric cells of 171 atoms, with no surface and no hydrogen of their own. A learned potential cooled each from a melt, at 10 K/ps from 1,900 to 700 K, at no pressure. r²SCAN relaxed the cells to zero pressure, though a cube keeps a shear stress of about 1 GPa, and aged them: it put a vacancy (neutral, and +2) or a proton at each O, or a hydride beside each metal atom, relaxed, undid that and relaxed again, and kept any form that was over 0.04 eV lower with no O–O or metal–metal bond. A wider search can still find lower ones. A sputtered or ALD film isn't made so, and its structure may differ.", "known_errors": "At 30 sites of ten such defects in three compositions, r²SCAN's search was repeated with up to twice the starts and other random shakes. Of their 55 forms, 51 kept their energy within 0.05 eV. The other four differed by 0.3 to 0.5 eV (20 to 35% of r²SCAN's mean gap), two each way, so a search can miss a lower form. In cells four times as large, relaxed again in r²SCAN at the lower cutoff and with no new search, 55 formation energies moved by 0.13 eV, and 39 levels by 0.12 (root mean squares; both about 9% of that gap). Those of charged added O, of two holes and of two trapped electrons moved by up to 0.5. At the same structures, 16 r²SCAN levels differed in VASP by 0.04 eV, and 47 formation energies by 0.08 (root mean squares; 3 and 6% of that gap). From each method's conduction edge, 27 two-electron levels of added O, and of N, F or Cl in an O's place, lay on average 0.60 eV higher in r²SCAN than in the RPA with G₀W₀'s edge, and 0.42 higher in HSE06 (20 and 14% of G₀W₀'s gap). DD-PBE0's and HISS's differed from the RPA's by 2 and 4% of it (root mean squares).", "lab_check": "No energy or level of this defect in an amorphous film was compared with a measurement, so those and their trends with composition are unchecked. We found no sound measured energy of a peroxide of In, Ga or Zn. In crystals, the enthalpies of making Li₂O₂, SrO₂ and BaO₂ from their metals' oxides and O₂ were compared with measured ones, at 298 K and with r²SCAN's harmonic modes. HSE06's were too high by 0.29 eV for each added O (a root mean square; 49% of their size), which misses our bar of 0.2 eV, DD-PBE0's by 49%, HISS's by 41% and r²SCAN's by 27%. HSE06's changes between metals were off by 17% of the measured changes, within our bar of 50%. HSE06's gap of amorphous InGaZnO₄ is 21% under measured ones, and DD-PBE0's and HISS's are 8 to 9% over.", "cell": {"atoms": "In18 Ga36 Zn18 O99", "side_Å": 13.03, "film's_density_g/cm³": 5.66}, "site": "cell 5, site 163, an O that was chosen at random, apart from its cell's others, though its defect then led to a lower form of the cell", "cell's_gap_eV": {"r²SCAN": 1.74, "HSE06": 2.88, "DD-PBE0": 3.95, "HISS": 3.8, "HSE06, relaxed": 2.95}, "calculated_static_permittivity_in_the_correction": 12.2, "charges": [{"charge": "0", "starting_structures": "39", "it_is": "a peroxide ion", "bonds": ["O–O at 1.490 Å"], "its_anions": [{"atom": "O", "Bader_charge_e": -0.7}, {"atom": "O", "its_metals_(and_how_many_O_each_has)": "Zn at 2.04 Å (6 O), In at 2.16 Å (5 O)", "Bader_charge_e": -0.69}], "from_the_chosen_site_Å": 0.68, "film's_change": {"furthest_move": "Zn by 1.04 Å", "move_over_0.5_Å": "1 Zn and 2 O", "bonds_broken": "1 In–O and 1 Zn–O", "bonds_made": "1 Zn–O"}, "its_own_atoms'_wavenumbers_cm⁻¹": [874, 536, 430, 329, 259, 246], "to_add_for_a_free_energy_eV": {"against": "0.2 bar of O₂"}}, {"charge": "−1", "starting_structures": "16, of which 7 trapped their charge on other atoms and 7 spread the hole over many atoms", "its_anions": [{"atom": "O", "its_metals_(and_how_many_O_each_has)": "Ga at 1.98 Å (4 O), Zn at 2.04 Å (5 O), Ga at 2.06 Å (5 O)", "Bader_charge_e": -1.04, "spin": 0.46}], "atoms_with_at_least_0.1_of_the_hole's_spin": [{"atom": "O", "its_metals_(and_how_many_O_each_has)": "Ga at 1.98 Å (4 O), Zn at 2.04 Å (5 O), Ga at 2.06 Å (5 O)", "Bader_charge_e": -1.04, "spin": 0.46, "is_the_defect's_own_atom": true}, {"atom": "O", "its_metals_(and_how_many_O_each_has)": "Ga at 1.91 Å (5 O), Zn at 1.99 Å (4 O), In at 2.20 Å (5 O)", "Bader_charge_e": -1.06, "spin": 0.41, "from_the_first_Å": 2.22, "is_the_defect's_own_atom": false}], "from_the_chosen_site_Å": 1.63, "film's_change": {"furthest_move": "Ga by 1.33 Å", "move_over_0.5_Å": "1 Ga, 1 Zn and 1 O", "bonds_broken": "1 Ga–O and 1 Zn–O"}, "of_which_the_images'_correction_in_r²SCAN_eV": 0.1, "the_hole_as_it_relaxed_in_HSE06_directly,_with_that_method's_lengths_and_spins": {"its_anions": [{"atom": "O", "its_metals_(and_how_many_O_each_has)": "Ga at 1.90 Å (4 O), Zn at 2.03 Å (5 O), Zn at 2.16 Å (6 O)", "spin": 0.7}], "atoms_with_at_least_0.1_of_the_hole's_spin": [{"atom": "O", "its_metals_(and_how_many_O_each_has)": "Ga at 1.90 Å (4 O), Zn at 2.03 Å (5 O), Zn at 2.16 Å (6 O)", "spin": 0.7, "is_the_defect's_own_atom": true}, {"atom": "O", "its_metals_(and_how_many_O_each_has)": "Zn at 1.91 Å (4 O), Zn at 2.02 Å (6 O), In at 2.22 Å (6 O), In at 2.24 Å (6 O)", "spin": 0.15, "from_the_first_Å": 2.57, "is_the_defect's_own_atom": false}], "from_the_chosen_site_Å": 1.83, "from_the_other_charges'_forms_Å": {"0": 1.3, "−2": 0.2}, "film's_change": {"furthest_move": "O by 1.36 Å", "move_over_0.5_Å": "5 O", "bonds_broken": "1 In–O, 1 Ga–O and 1 Zn–O", "bonds_made": "1 In–O and 2 Zn–O"}}}, {"charge": "−2", "starting_structures": "40", "it_is": "an oxide ion", "its_anions": [{"atom": "O", "its_metals_(and_how_many_O_each_has)": "Ga at 1.82 Å (4 O), Zn at 1.92 Å (5 O), Zn at 2.07 Å (5 O)", "Bader_charge_e": -1.32}], "from_the_chosen_site_Å": 1.7, "film's_change": {"furthest_move": "O by 1.42 Å", "move_over_0.5_Å": "3 O, 1 Ga and 1 Zn", "bonds_broken": "1 In–O, 1 Ga–O and 1 Zn–O", "bonds_made": "1 In–O, 1 Ga–O and 2 Zn–O"}, "its_own_atoms'_wavenumbers_cm⁻¹": [673, 422, 283], "highest_filled_Kohn–Sham_level,_where_it's_over_the_valence_edge_and_lies_at_the_defect,_from_the_conduction_edge_eV": {"r²SCAN": -1.01, "HSE06": -2.18, "DD-PBE0": -3.25, "HISS": -3.08, "HSE06, relaxed": -2.22}, "of_which_the_images'_correction_in_r²SCAN_eV": 0.42, "to_add_for_a_free_energy_eV": {"against": "0.2 bar of O₂", "100 °C": 0.39}}], "between_the_charges'_forms_in_r²SCAN_Å": {"0 and −1": 1.2, "0 and −2": 1.2, "−1 and −2": 0.3}, "levels_from_the_conduction_edge_eV": {"(0/−2)": {"HSE06, relaxed": -1.13}, "(0/−1)": {"HSE06, relaxed": -0.46}, "(−1/−2)": {"HSE06, relaxed": -1.79}}, "those_levels_over_the_valence_edge_eV": {"(0/−2)": {"HSE06, relaxed": 1.82}, "(0/−1)": {"HSE06, relaxed": 2.48}, "(−1/−2)": {"HSE06, relaxed": 1.16}}, "correlation_energy_U,_the_second_electron's_level_less_the_first's_eV": {"HSE06, relaxed": -1.33}, "stablest_of_these_charges_at_the_conduction_edge,_before_any_hop": {"r²SCAN": "−2", "HSE06": "−2", "DD-PBE0": "−2", "HISS": "−2", "HSE06, relaxed": "−2"}, "those_methods_agree_on_it": true, "notes": ["Adding this defect and undoing it lowered the cell by 0.09 eV in r²SCAN, so the search began again from the lower cell, in which the chosen O may have moved, and all values are counted from that.", "At charge −2, a lower form was kept from the search before that. Its film's change may include the difference between the two cells.", "At charge 0, this is the form into which it settled while its hops were searched, 0.18 eV under the first search's lowest in r²SCAN.", "At charge −1, r²SCAN's search also reached a form that is 0.15 eV lower, but isn't counted, as it traps its charge on other atoms.", "At charge −1, r²SCAN's search also reached a form that is 0.49 eV lower, but isn't counted, as it spreads its hole over many atoms."], "note_on_the_runs": "A run of rough relaxations has up to four, with the time of all and the steps of the longest.", "run_times": ["rough r²SCAN relaxations of a search, in our DFT code, 78 runs (171 to 172 atoms): 54 to 3,507 s each on 4 vCPUs (AMD EPYC, Intel Xeon).", "relaxations with a learned potential, and not DFT, 4 runs (172 atoms): 3 to 7 s each on one shared H100.", "r²SCAN relaxation and single point, in our DFT code, 11 runs (171 to 172 atoms): 153 to 1,026 s each on 8 vCPUs (AMD EPYC, Intel Xeon).", "single points in HSE06, DD-PBE0, HISS, with the search for lower states, in our DFT code, 4 runs (171 to 172 atoms): 708 to 3,892 s each on 16 vCPUs (AMD EPYC, Intel Xeon).", "HSE06 relaxation and single point, in our DFT code, 7 runs (171 to 172 atoms): 409 to 3,171 s each on 16 vCPUs (AMD EPYC, Intel Xeon).", "r²SCAN force constants by finite differences, in our DFT code, 5 runs (171 to 172 atoms): 171 to 991 s each on 8 vCPUs (AMD EPYC, Intel Xeon).", "HSE06 relaxation and single point, in our DFT code, 3 runs (172 atoms): 31 to 56 s each on one H100.", "single points in HSE06, DD-PBE0, HISS, with the search for lower states, in our DFT code, 4 runs (172 atoms): 40 to 130 s each on one H100.", "the molecule O₂ in each method, in our DFT code (2 atoms): 88 s on one H200.", "rough r²SCAN relaxations of a search, in our DFT code (171 atoms): 49 s on 8 vCPUs (AMD EPYC).", "single points in r²SCAN, HSE06, DD-PBE0, HISS, with the search for lower states, in our DFT code (171 atoms): 2,345 s on 32 vCPUs (AMD EPYC).", "single points in HSE06, with the search for lower states, in our DFT code (171 atoms): 42 s on one H100."]}